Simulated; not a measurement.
{"formula": "NaCrF4", "space_group": "P2_1/c", "property": "a calculation that gave no result", "of": {"calculation": "magnetocrystalline anisotropy", "settings": {"functional": "r2SCAN", "self-consistent": false}}, "method": {"name": "magnetocrystalline anisotropy, for the crystal as relaxed in r²SCAN+U (U = 1 eV on Cr)", "program": "dft"}, "notes": ["The remaining notes are on the crystal's structure and ground state.", "In our tests on five chlorides and bromides, the gap in r²SCAN with a U was up to 1.5 eV too narrow. We have tested no fluoride, whose gap may be several eV too narrow.", "r²SCAN+U can choose the wrong magnetic order, or give one to a crystal that really has none."], "caution": "The crystal's structure or ground state is in some doubt; see the notes after the results.", "structure": {"cell": {"a": 7.785, "b": 5.287, "c": 7.363, "beta": 100.58}, "sites": [["Na", "4e", 0.1404, 0.219, 0.3863], ["Cr", "4e", 0.3316, 0.7408, 0.2011], ["F", "4e", 0.1269, 0.5491, 0.188], ["F", "4e", 0.1966, 0.0225, 0.1226], ["F", "4e", 0.333, 0.6362, 0.95], ["F", "4e", 0.4547, 0.0685, 0.7964]], "relaxed_in": "r²SCAN+U (U = 1 eV on Cr)", "starting_structure": "a measured one from the Crystallography Open Database"}, "ground_state": {"method": "r²SCAN+U", "program": "dft", "energy_above_hull_meV_per_atom": 0, "magnetic_order": "antiferromagnetic"}, "notes_on_the_results": {"notes": ["The anisotropy is not settled, since the spins' response to spin–orbit coupling comes out unstable. An unstable response may be the method's fault, or the calculated collinear order may be no minimum.", "The remaining notes are on the crystal's structure and ground state.", "In rougher runs, whose k-points may differ, another magnetic order has nearly the lowest one's energy, and a gap in r²SCAN+U that is about 0.4 eV narrower."]}, "run_times": {"this_calculation": ["r²SCAN single point with force-theorem magnetic anisotropy, stopped by an error, 3 runs (24 atoms, 45 k-points, spin-polarised): 42 to 74 s each on 16 vCPUs (AMD EPYC), summing to 2.8 min."]}}